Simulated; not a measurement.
{"formula": "RuSi2", "space_group": "Cmce", "property": "surface energy and band edges", "of": {"face": "(0 0 1)", "terminations": ["2 Si, with 2 Ru at 0.46 Å beneath it as cut", "Ru, with 2 Si at 0.34 Å beneath it as cut"]}, "method": {"name": "r²SCAN on a slab, with HSE06 for the band edges that are marked so", "program": "dft", "known_error": "In our tests on ten faces, ionisation energies were on average 0.4 eV off in HSE06 and 0.8 in r²SCAN, and up to 1.1 and 1.7 too low (MgO), and seven faces' affinities 0.3 and 0.4 eV off on average, and up to 0.9 and 1.2; the surface energy is untested."}, "notes": ["The band edges given are the crystal's own.", "Broken Si–Si bonds may be left dangling, and a face that rebonds can have a far lower energy and other band edges.", "The surface stress is rough: in our test on one face of a metal, it went from 0.8 to 1.9 N/m with the mesh and the thickness.", "The cut breaks 19.6 Ru–Si (2.45 to 2.51 Å), 9.8 Si–Si (2.56 to 2.60 Å) and 4.9 Ru–Ru (3.05 Å) bonds per nm², for the two new faces together.", "The slab's two sides differ, so its energy and stress are their means, and any pair of numbers is in the order of the terminations.", "The slab is bare and stoichiometric. A learned potential (PET-OMat) chose its cut and starting positions, from which r²SCAN relaxed it, with its middle held. A reconstruction may have been missed.", "The remaining notes are on the crystal's structure and ground state.", "In an intermetallic compound, boride, carbide or silicide of a transition metal, the gap in r²SCAN can be too wide as well as too narrow."], "caution": "Some of these results are doubtful; see the notes after them.", "values": {"mean_surface_energy_J_per_m2": 2.01, "ionisation_energy_eV": [4.58, 4.62], "electron_affinity_eV": [3.8, 3.84], "ionisation_energy_hse06_eV": [4.66, 4.76], "electron_affinity_hse06_eV": [3.53, 3.64], "work_function_eV": [4.86, 4.9], "mean_tensile_surface_stress_averaged_over_directions_N_per_m": 1.2, "outer_atoms_move_out_from_slab_middle_A": [{"Si": -0.15}, {"Ru": -0.12}]}, "structure": {"cell": {"a": 10.136, "b": 8.071, "c": 8.172}, "sites": [["Ru", "8d", 0.2148, 0, 0], ["Ru", "8f", 0, 0.1887, 0.1829], ["Si", "16g", 0.1269, 0.0508, 0.7248], ["Si", "16g", 0.1277, 0.2227, 0.4441]], "relaxed_in": "r²SCAN", "starting_structure": "a calculated one from the Materials Project", "slab": {"atoms": 72, "thickness_A": 24.5, "surface_cell": {"a": 6.48, "b": 6.48, "gamma": 102.9}}}, "ground_state": {"method": "r²SCAN", "program": "dft", "energy_above_hull_meV_per_atom": 0, "magnetic_order": "none"}, "notes_on_the_results": {"notes": ["The slab has no gap, because its faces have states of their own or charge passes between them. Moments or a larger reconstruction could open a gap and lower the energy.", "In the slab's middle the Fermi level lies 0.3 eV under the crystal's gap. In a thick crystal, charge would pass between the face and the inside and bend the bands, so the ionisation energy and the affinity may be too low by about as much.", "The band edges in HSE06 rest on its gap for the crystal, of 1.12 eV. In our tests on eight semiconductors of Ru or Ir, HSE06's gaps were 0.3 eV wider than measured on average, and r²SCAN's were the nearer in six.", "HSE06 was run on a mesh that is coarse for a slab with no gap, so its band edges are less sure.", "Another cut of this face gives 2.08 J/m², as the mean of its two sides."]}, "run_times": {"this_property": ["The learned potential PET-OMat, first guess at the structure, which DFT may not use (24 atoms): 10 s on 4 vCPUs (AMD EPYC).", "The learned potential PET-OMat, screening and relaxations of candidate slabs, 4 runs: from 62 s (at most 128 atoms, 1 face) to 6.8 min (at most 128 atoms, 12 faces) on 16 vCPUs (AMD EPYC), summing to 13 min.", "r²SCAN relaxation in a fixed cell, 11 runs (cell with vacuum): from 25 s (48 atoms, 12 k-points, 5 steps) to 4.6 min (72 atoms, 36 k-points, 8 steps) on 16 vCPUs, summing to 16 min.", "r²SCAN single point, 17 runs: from 9 s (24 atoms, 5×5×5 k-mesh) to 4.5 min (72 atoms, 81 k-points, cell with vacuum) on 16 vCPUs, summing to 27 min.", "r²SCAN single point, 3 runs: from 42 s (24 atoms, 112 k-points) to 1.8 min (24 atoms, 693 k-points) on 4 vCPUs (AMD EPYC), summing to 3.3 min.", "HSE06 single point with band energies (24 atoms, 64 k-points, bands at 4 k-points): 58 s on 16 vCPUs (Intel Xeon 6975P-C).", "r²SCAN single point with band energies (24 atoms, 64 k-points, bands at 1 k-point): 17 s on 4 vCPUs (AMD EPYC).", "r²SCAN single point with band energies (96 atoms, 16 k-points, bands at 16 k-points, cell with vacuum): 2.4 min on 16 vCPUs (AMD EPYC).", "HSE06 single point, 4 runs (cell with vacuum): from 26 min (72 atoms, 4 k-points) to 49 min (48 atoms, 16 k-points) on 16 vCPUs (AMD EPYC), summing to 2.6 h.", "Together these used 57 vCPU-hours.", "These runs were for 4 cuts of its faces together."]}}